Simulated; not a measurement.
{"material": "amorphous La₂O₃", "defect": "Au in place of La", "method": "These results are calculated by density functional theory, in the hybrid HSE06 unless a key names another functional. The film is modelled by 6 periodic cells, with no surface, which were chosen from 9 for a low energy and a wide gap. First the learned potential PET-MAD-S 1.6 quenched them from the melt at about 400 K/ps, with springs to keep hot anions from pairing. r²SCAN then aged each by keeping whichever of over 100 local disturbances lowered it, and r²SCAN+rVV10 relaxed it to zero stress. Plain r²SCAN then relaxed its atoms once more. Each site is a random La atom of a cell. The film only relaxes about the defect, and isn't melted or annealed with it, so an impurity that was there during growth may be bonded otherwise. Our plane-wave PAW DFT code relaxed each charge at fixed volume and spin, first in r²SCAN (500 eV) from distorted starts and from the neighbouring charges' structures, and then in HSE06 (450 eV) from the best of those, at Γ. Spin–orbit coupling and zero-point motion are left out. Charged cells have Kumagai and Oba's correction, and vertical levels that of Gake et al., both in our own code, with the film's dielectric constants from perturbation theory in r²SCAN, at Γ in one to three of its cells.", "known_error": "In our tests, mostly on vacancies, H and main-group guests in oxides and nitrides, a site's thermodynamic level in HSE06 moved by 0.05 eV in VASP at the same structures (root mean square), by 0.2 in a cell four times as large, and by 0.2 with 60% more starts, which moved a mean of six sites by 0.1. Most hardly moved, and a few by 1 eV or more. Those starts moved HSE06's vertical levels by 0.4 eV, and formation energies in both HSE06 and r²SCAN by 0.2, apart from two sites in Si₃N₄. Where we compared them, HSE06's gaps of such cells lay from about 1.5 eV under measured ones (SiO₂ and AlN) to about 1 over (Nb₂O₅), so whether a level near an edge is in a real film's gap isn't settled.", "check_against_measurements": "In HSE06, eleven vertical levels in amorphous oxides were 0.9 eV from measured absorption, photoemission and detrapping energies (root mean square), which misses our bar of 0.6, though an absorption also has the attraction that these leave out. The error in a change was 1.2 eV, against 2.1 for predicting none. HSE06's thermodynamic levels in two silicate glasses failed against redox potentials in melts: under 80% of pairs were in order, and changes were worse than predicting none. A melt compensates each charge and these cells don't, and the errors follow the defect's charge, by about 1 eV for each unit.", "definitions": "A level is the Fermi level at which two relaxed charges are equal in energy, whatever barrier lies between them. A vertical level keeps the atoms of its first charge, and has no attraction between electron and hole. Each method's edges are its own highest filled and lowest empty levels of the same cell with nothing added. They can be tail states, and they and the film's own traps can lie on the miscoordinated atoms that a fast quench leaves. U is the level at which a charge gains an electron less that at which it loses one. It is given only at sites where every carrier is on or beside the defect, and the spin on the Au changes in both steps with no bond between anions made or broken, so its mean needn't be the difference of the mean levels. A carrier counts as spread if under about half of it lies in a sphere of 15 atoms' volume. So small a cell can't hold a shallow, hydrogen-like state. A state with no unpaired electron is spin-restricted. Each method has its own state of each charge, which is the lowest that it found, except that one with a spread carrier has to be 0.7 eV lower to count, and one with a carrier trapped elsewhere 0.5 eV. Charges that weren't tried can be lower, as the film itself can trap further carriers. A bond is any contact within 0.45 Å of the covalent radii's sum that no third atom bridges at over 80°. Formation energies have the Fermi level at the method's own valence edge, and exchange atoms with fcc Au and double hcp La. They leave out what the glass itself gained, where undoing the defect shows a gain. If the Au held all the change, its formal valence would be the charge plus 3.", "charges_tried": ["+1", "0", "−1", "−2"], "sites": 5, "further_sites_left_out_as_their_cells_began_to_crystallise_in_the_search": ["site 2 of 6"], "levels": [{"charges": "+1/0", "above_valence_edge_in_hse06_ev": {"mean": 0.74, "standard_deviation": 0.16, "sites": 5}, "below_conduction_edge_in_hse06_ev": {"mean": 4.01, "standard_deviation": 0.18, "sites": 5}, "above_valence_edge_by_site_in_hse06_ev": [0.73, 0.7, 0.94, 0.5, 0.81], "above_valence_edge_where_all_carriers_are_on_or_beside_the_defect_in_hse06_ev": {"mean": 0.64, "standard_deviation": 0.13, "sites": 3}, "above_valence_edge_in_r2scan_ev": {"mean": 0.14, "standard_deviation": 0.14, "sites": 5}, "notes_on_hse06": ["At 3 of the 5 sites the spin changes on the atoms beside the Au, and hardly on the Au itself.", "At 2 of the 5 sites a carrier lies mainly on the film's atoms beyond the defect's first neighbours at charge +1, in a trap that the film has anyway or that the defect made."]}, {"charges": "0/−1", "above_valence_edge_in_hse06_ev": {"mean": 2.1, "standard_deviation": 0.37, "sites": 5}, "below_conduction_edge_in_hse06_ev": {"mean": 2.65, "standard_deviation": 0.4, "sites": 5}, "above_valence_edge_by_site_in_hse06_ev": [2.14, 2.32, 1.69, 2.57, 1.79], "above_valence_edge_where_all_carriers_are_on_or_beside_the_defect_in_hse06_ev": {"mean": 2.2, "standard_deviation": 0.33, "sites": 4}, "above_valence_edge_in_r2scan_ev": {"mean": 1.42, "standard_deviation": 0.32, "sites": 5}, "notes_on_hse06": ["At 1 of the 5 sites a carrier lies mainly on the film's atoms beyond the defect's first neighbours at charge −1, in a trap that the film has anyway or that the defect made."]}, {"charges": "−1/−2", "above_valence_edge_in_hse06_ev": {"mean": 1.25, "standard_deviation": 0.37, "sites": 5}, "below_conduction_edge_in_hse06_ev": {"mean": 3.49, "standard_deviation": 0.44, "sites": 5}, "above_valence_edge_by_site_in_hse06_ev": [1.04, 1.71, 0.93, 1.61, 0.98], "above_valence_edge_where_all_carriers_are_on_or_beside_the_defect_in_hse06_ev": {"mean": 1.33, "standard_deviation": 0.37, "sites": 4}, "above_valence_edge_in_r2scan_ev": {"mean": 0.6, "standard_deviation": 0.36, "sites": 5}, "notes_on_hse06": ["At 1 of the 5 sites a carrier lies mainly on the film's atoms beyond the defect's first neighbours at charge −1, in a trap that the film has anyway or that the defect made."]}, {"charges": "0/−2", "above_valence_edge_in_hse06_ev": {"mean": 1.68, "standard_deviation": 0.36, "sites": 5}, "below_conduction_edge_in_hse06_ev": {"mean": 3.07, "standard_deviation": 0.41, "sites": 5}, "above_valence_edge_by_site_in_hse06_ev": [1.59, 2.01, 1.31, 2.09, 1.39], "above_valence_edge_in_r2scan_ev": {"mean": 1.01, "standard_deviation": 0.32, "sites": 5}}], "vertical_levels": [{"from_charge": "+1", "to_charge": "0", "above_valence_edge_in_hse06_ev": {"mean": 2.08, "standard_deviation": 0.28, "sites": 3}, "below_conduction_edge_in_hse06_ev": {"mean": 2.68, "standard_deviation": 0.2, "sites": 3}, "above_valence_edge_by_site_in_hse06_ev": [2.28, 1.76, null, 2.2, null], "notes_on_hse06": ["At 2 of the 5 sites there is no value, as a carrier lay away from the defect, the orbital nearest the gap wasn't the defect's, the changed state wasn't found on it, or a calculation failed. The mean leaves such sites out."]}, {"from_charge": "0", "to_charge": "+1", "above_valence_edge_in_hse06_ev": {"mean": -0.16, "sites": 1}, "below_conduction_edge_in_hse06_ev": {"mean": 4.82, "sites": 1}, "above_valence_edge_by_site_in_hse06_ev": [null, -0.16, null, null, null], "notes_on_hse06": ["At 4 of the 5 sites there is no value, as a carrier lay away from the defect, the orbital nearest the gap wasn't the defect's, the changed state wasn't found on it, or a calculation failed. The mean leaves such sites out.", "At 1 of the 5 sites it lies within the valence band."]}, {"from_charge": "0", "to_charge": "−1", "above_valence_edge_in_hse06_ev": {"mean": 4.21, "standard_deviation": 0.2, "sites": 5}, "below_conduction_edge_in_hse06_ev": {"mean": 0.53, "standard_deviation": 0.2, "sites": 5}, "above_valence_edge_by_site_in_hse06_ev": [4.27, 4.46, 4.29, 4.13, 3.92]}, {"from_charge": "−1", "to_charge": "0", "above_valence_edge_in_hse06_ev": {"mean": 0.32, "standard_deviation": 0.45, "sites": 3}, "below_conduction_edge_in_hse06_ev": {"mean": 4.45, "standard_deviation": 0.53, "sites": 3}, "above_valence_edge_by_site_in_hse06_ev": [0.02, 0.1, null, 0.83, null], "notes_on_hse06": ["At 2 of the 5 sites there is no value, as a carrier lay away from the defect, the orbital nearest the gap wasn't the defect's, the changed state wasn't found on it, or a calculation failed. The mean leaves such sites out."]}, {"from_charge": "−1", "to_charge": "−2", "above_valence_edge_in_hse06_ev": {"mean": 2.94, "standard_deviation": 0.57, "sites": 4}, "below_conduction_edge_in_hse06_ev": {"mean": 1.79, "standard_deviation": 0.57, "sites": 4}, "above_valence_edge_by_site_in_hse06_ev": [2.88, 2.97, null, 3.65, 2.25], "notes_on_hse06": ["At 1 of the 5 sites there is no value, as a carrier lay away from the defect, the orbital nearest the gap wasn't the defect's, the changed state wasn't found on it, or a calculation failed. The mean leaves such sites out."]}, {"from_charge": "−2", "to_charge": "−1", "above_valence_edge_in_hse06_ev": {"mean": 0.42, "standard_deviation": 0.13, "sites": 2}, "below_conduction_edge_in_hse06_ev": {"mean": 4.26, "standard_deviation": 0.15, "sites": 2}, "above_valence_edge_by_site_in_hse06_ev": [null, 0.51, null, 0.33, null], "notes_on_hse06": ["At 3 of the 5 sites there is no value, as a carrier lay away from the defect, the orbital nearest the gap wasn't the defect's, the changed state wasn't found on it, or a calculation failed. The mean leaves such sites out."]}], "u_by_charge_in_hse06_ev": {"−1": {"mean": -0.87, "standard_deviation": 0.21, "sites": 4}}, "states_in_hse06": [{"charge": "+1", "sites_by_where_its_carriers_lie": {"on or beside the defect": 3, "some trapped elsewhere in the film": 2}, "sites_where_it_is_the_lowest_of_the_charges_tried_somewhere_in_the_gap": 5, "sites_by_unpaired_electrons": {"1": 5}, "sites_by_element_with_most_spin": {"O": 5}, "the_guests_spin_and_bonds_are_of": "the 3 of these sites with no carrier elsewhere", "spin_on_the_added_Au_where_the_state_has_unpaired_electrons": {"mean": 0.05, "standard_deviation": 0.04, "sites": 3}, "bonds_of_the_added_Au": {"O": {"mean_number": 4.0, "mean_length_angstrom": 2.0}}, "formation_energy_in_r2scan_ev": {"mean": 7.93, "standard_deviation": 0.5, "sites": 5}}, {"charge": "0", "sites_by_where_its_carriers_lie": {"on or beside the defect": 5}, "sites_where_it_is_the_lowest_of_the_charges_tried_somewhere_in_the_gap": 5, "sites_by_unpaired_electrons": {"0": 5}, "bonds_of_the_added_Au": {"O": {"mean_number": 4.0, "mean_length_angstrom": 2.01}}, "formation_energy_in_r2scan_ev": {"mean": 8.08, "standard_deviation": 0.41, "sites": 5}}, {"charge": "−1", "sites_by_where_its_carriers_lie": {"on or beside the defect": 4, "some trapped elsewhere in the film": 1}, "sites_where_it_is_the_lowest_of_the_charges_tried_somewhere_in_the_gap": 0, "sites_by_unpaired_electrons": {"1": 5}, "sites_by_element_with_most_spin": {"Au": 3, "O": 2}, "the_guests_spin_and_bonds_are_of": "the 4 of these sites with no carrier elsewhere", "spin_on_the_added_Au_where_the_state_has_unpaired_electrons": {"mean": 0.43, "standard_deviation": 0.05, "sites": 4}, "bonds_of_the_added_Au": {"O": {"mean_number": 3.2, "mean_length_angstrom": 2.13}}, "formation_energy_in_r2scan_ev": {"mean": 9.5, "standard_deviation": 0.71, "sites": 5}}, {"charge": "−2", "sites_by_where_its_carriers_lie": {"on or beside the defect": 5}, "sites_where_it_is_the_lowest_of_the_charges_tried_somewhere_in_the_gap": 5, "sites_by_unpaired_electrons": {"0": 5}, "bonds_of_the_added_Au": {"O": {"mean_number": 2.0, "mean_length_angstrom": 2.02}, "La": {"mean_number": 0.4, "mean_length_angstrom": 3.34}}, "formation_energy_in_r2scan_ev": {"mean": 10.1, "standard_deviation": 1.01, "sites": 5}}], "film": {"cells": 6, "atoms_in_a_cell": {"La": 42, "O": 63}, "atoms_of_all_its_cells_by_number_of_bonds_in_r2scan": {"La": {"5": 21, "6": 139, "7": 86, "8": 6}, "O": {"3": 15, "4": 277, "5": 82, "6": 4}}, "density_in_r2scan_rvv10_g_per_cm3": 6.2, "static_dielectric_constant_in_r2scan": 27.33, "electronic_dielectric_constant_in_r2scan": 4.31, "gap_in_hse06_ev": 4.76, "gap_in_r2scan_ev": 3.74, "cells_found_to_trap_one_hole_stably_with_nothing_added_in_hse06": "6 of 6", "level_of_that_hole_above_valence_edge_in_hse06_ev": {"mean": 0.87, "standard_deviation": 0.08, "sites": 6}, "cells_found_to_trap_one_electron_stably_with_nothing_added_in_hse06": "6 of 6", "level_of_that_electron_above_valence_edge_in_hse06_ev": {"mean": 4.09, "standard_deviation": 0.18, "sites": 6}}, "run_times": ["a batch of r²SCAN relaxations in our DFT code, 206 runs (105 atoms): 15 to 865 s each on 16 vCPUs (AMD EPYC, Intel Xeon).", "a batch of HSE06 relaxations in our DFT code, 71 runs (105 atoms): 57 to 1,552 s each on 16 vCPUs (AMD EPYC).", "a batch of HSE06 single points in our DFT code, 6 runs (105 atoms): 123 to 529 s each on 16 vCPUs (AMD EPYC)."]}